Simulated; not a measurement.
{"formula": "Ba3Pd6In5", "space_group": "Immm", "property": "orbital make-up of the electronic states", "method": {"name": "r²SCAN, with Löwdin's projections of the states", "program": "our DFT code", "known_error": "In our tests on 61 crystals, our DFT code and VASP agreed within 0.05 eV on a centre and 1 point on a share nine times in ten, but another choice of orbitals often changes a share by 10 to 60% of itself, and typically moves a centre by 0.1 eV, or by 0.3 for an early metal's d and 0.7 for a metal's p."}, "notes": ["Our DFT code projects the states on free atoms' orbitals, made orthogonal by Löwdin's method, and our own script averages over energy, so counts and shares are approximate.", "A shell's centre is the mean energy of the middle 80% of its filled states, over all its element's atoms, and its marks are the means around their 10% and 90% points. Its count includes its share of the bonds, so a formally empty shell has one too.", "Energies are from the Fermi level, and states are counted down to −12 eV, or −17 for Ba 5p, In 5s and In 5p. A shell may have gaps between its marks, so its centre is a mean and needn't be a level. Weight in a distant band can pull a mark far out, and the centre too.", "Densities of states are of both spins, and are converged to about 5%, except beside narrow peaks and in dips. Those at the Fermi level are averaged over about 0.1 eV, so beside a steep edge they take in its tail.", "The rest of the states lies in shells that aren't named, such as most elements' outer s, or in no orbital, as between the atoms. Most metals' empty p shells aren't projected on, so their neighbours' counts and shares take in part of that weight.", "The empty d shell of Ba is projected on for the shares, and not for the counts.", "The d shell of Ba is wide enough to take in part of the neighbours' states, so its weight at the Fermi level can be too high.", "These states are calculated without spin–orbit coupling, which would split Ba 5p and In 5p."], "structure": {"cell": {"a": 4.721, "b": 10.435, "c": 13.64}, "sites": [["Ba", "2a", 0, 0, 0], ["Ba", "4i", 0, 0, 0.3082], ["Pd", "4h", 0, 0.1857, 0.5], ["Pd", "8l", 0, 0.2814, 0.1135], ["In", "2d", 0.5, 0, 0.5], ["In", "8l", 0, 0.3263, 0.3247]], "relaxed_in": "r²SCAN", "starting_structure": "a calculated one from the Alexandria database"}, "values": {"filled_shells": {"Ba 5p": {"electrons_per_atom": 5.9, "centre_eV": -13.73, "lower_mark_eV": -14.2, "upper_mark_eV": -12.7}, "Pd 4d": {"electrons_per_atom": 9.4, "centre_eV": -2.84, "lower_mark_eV": -4.0, "upper_mark_eV": -1.7}, "In 5s": {"electrons_per_atom": 1.4, "centre_eV": -5.48, "lower_mark_eV": -7.0, "upper_mark_eV": -1.5}, "In 5p": {"electrons_per_atom": 2.2, "centre_eV": -2.38, "lower_mark_eV": -6.5, "upper_mark_eV": -0.3}}, "states_at_the_fermi_level_per_eV_per_atom": 0.48, "mean_states_per_eV_per_atom_in_ranges_from_the_fermi_level": {"−1.5 to 0 eV": 0.47, "−0.3 to 0 eV": 0.46, "0 to 0.3 eV": 0.47, "0 to 1.5 eV": 0.54}, "shares_at_the_fermi_level_percent": {"In 5p": 44, "Ba 5d": 19, "Pd 4d": 19, "In 5s": 6, "the rest": 12}, "states_at_the_fermi_level_per_eV_per_atom_of_its_element": {"Ba 5d": 0.43, "Pd 4d": 0.21, "In 5s": 0.083, "In 5p": 0.59}}, "ground_state": {"method": "r²SCAN", "program": "our DFT code", "energy_above_hull_meV_per_atom": 49, "magnetic_order": "none"}, "notes_on_the_results": {"notes": ["Within 1.5 eV of the Fermi level the density of states, per eV and atom and averaged over about 0.1 eV, is highest (0.79) at +1.25 eV. Within 1.5 eV of the Fermi level it is lowest (0.33) at −0.50 eV."]}, "run_times": {"this_property": ["Our DFT code, r²SCAN single point with density of states, 2 runs (14 atoms, 8×8×8 k-mesh, 15×15×15 k-mesh for the density of states): 2.0 to 2.3 min each on 16 vCPUs (AMD EPYC).", "Of these, the runs added for the analysis of the shells (methods run: r²SCAN) used 36 vCPU-minutes.", "Of these, the runs added for the analysis of the Fermi level (methods run: r²SCAN) used 33 vCPU-minutes.", "A calculation may also rest on runs that weren't added for it."]}}